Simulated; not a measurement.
{"step": "Si–Si + H₂ → Si–H + H–Si", "site": "a vacancy of O", "place": "1.9 Å into the amorphous SiO₂ from interface 1, the Si face, (0001), of 4H-SiC under SiO₂", "stack": "SiO₂ on the polar faces of 4H-SiC (model 3)", "series": ["the step Si–Si + H₂ → Si–H + H–Si, at the O vacancy of amorphous SiO₂ in a stack of SiO₂ on the polar faces of 4H-SiC (model 3), by its depth at interface 1, the Si face, (0001), of 4H-SiC under SiO₂"], "model": "The clean cell has 280 atoms and is 11.1 × 11.1 Å in the plane. It repeats 15 Å of 4H-SiC and 12 Å of amorphous SiO₂, with no vacuum. In the plane the 4H-SiC has r²SCAN's lattice constant (a = 3.078 Å). The film is one small, fully bonded network of about 2.2 g/cm³, which stands in for the glass. Interface 1 has 11 Si–O bonds to the film, with one C adatom on a hollow between three Si (the H3 site). Interface 2 has six C–Si and three C–O bonds to the film. The cell is one of 48 networks that were annealed by switching bonds under a model of springs, with eight H atoms on chosen sorts of site. The learned potential PET-MAD relaxed the lowest, and r²SCAN chose among eight for a low energy, a clean gap, a small field in the channel and a usual density. The cell was aged until 47 anneals and pushes with PET-MAD proposed nothing that r²SCAN put 0.01 eV lower. r²SCAN then relaxed its atoms and its period. A real interface has many local structures, and this is only one.", "method": "Plane-wave PAW DFT in our DFT code, with waves that fade out about a cutoff of 510 eV and end at 561, the one k-point (¼, ¼, ¼) and 0.01 eV of Gaussian smearing. A model of springs sketched routes for this step, with its possible partners and the sides from which they meet. A learned potential followed those, and proposed 2 routes. The meta-GGA r²SCAN took a single point at each one's top, and relaxed the ends of each, with all atoms free in a fixed lattice. It ran a climbing-image nudged elastic band of five inner images on 2 of them, and the one with about the lowest top is given, with a preference for the named bonds and for low ends. The screened hybrid HSE06 then relaxed that route's ends and band again. The values in the double range-separated hybrid HISS are single points on HSE06's structures. The values in r²SCAN+rVV10 and the GGA RPBE are single points on r²SCAN's structures. The periodic images of each stage's fitted dipole are removed by this study's own model of layered dielectrics. Every functional's start, top and end were solved with a search for lower electronic states. This is one step at one site of one model, and another mechanism can be lower. The energies have no vibrations, tunnelling or temperature.", "known_errors": "Against 10 measured activation energies of H₂'s reaction with dangling bonds and of the H's loss, with zero-point terms, HSE06 was 0.35 eV off on average (16% of their size). That missed our marks, but beat predicting no change between like cases. The others' mean misses were: HISS 0.36 eV (17%), r²SCAN 0.39 eV (18%). At the Si and Ge of a channel, its barriers counted from H₂ in the gas were on average 0.33 eV too low (21%), and its energies to free an H atom 0.48 eV too high (18%). Some of the measured barriers count from H₂ dissolved in the oxide, which could move that first error by 0.1 eV (6%) either way. Those are all in Si, SiGe, SiC or SiO₂, and no other material's, passivant's or step's energy was checked. In 162 cases drawn at random, a wider search from another seed found a top over 0.1 eV lower in r²SCAN for 11, by up to 1.05 eV (65% of its barrier). In 124 cases, VASP's r²SCAN barrier on the same structures differed by 0.01 eV on average (0.9%). A site alone was relaxed once from the clean stack's structure, with no search for lower forms. ", "notes": ["In r²SCAN another route's start, with the reactants placed otherwise, lies 0.09 eV under this one's, so the barrier from there is that much higher."], "conventions": "The reaction energy is the end's less the start's. Each is this route's own local minimum, with the reactants or the products side by side, and their lowest form can lie well under it. Atoms keep their numbers in the clean stack, but for added ones and the site's own H, which follow those, and z runs across the layers. Each near atom is given in one periodic image, so a bond may cross the cell's edge. An IAO charge is an atom's charge in our DFT code's intrinsic atomic orbitals.", "bonds_in_HSE06": {"broken": ["Si194–Si198", "H281–H282"], "formed": ["Si194–H281", "Si198–H282"]}, "barrier_eV": {"HSE06": 1.79, "HISS": 1.92, "r²SCAN": 1.73, "r²SCAN+rVV10": 1.73, "RPBE": 1.75}, "reverse_barrier_eV": {"HSE06": 2.64, "HISS": 2.94, "r²SCAN": 2.59, "r²SCAN+rVV10": 2.59, "RPBE": 2.28}, "reaction_energy_eV": {"HSE06": -0.85, "HISS": -1.02, "r²SCAN": -0.87, "r²SCAN+rVV10": -0.86, "RPBE": -0.53}, "eV over the neutral site alone and H₂ in the gas": {"start": {"HSE06": 0.13, "HISS": 0.1, "r²SCAN": 0.05, "r²SCAN+rVV10": -0.05, "RPBE": 0.32}, "top": {"HSE06": 1.91, "HISS": 2.02, "r²SCAN": 1.78, "r²SCAN+rVV10": 1.69, "RPBE": 2.07}, "end": {"HSE06": -0.73, "HISS": -0.92, "r²SCAN": -0.81, "r²SCAN+rVV10": -0.91, "RPBE": -0.21}}, "agreement_of_the_functionals": {"spread_of_the_barrier": "0.19 eV, or 11% of HSE06's barrier", "all_give_the_reaction_energy_one_sign": true}, "paths": {"HSE06": {"distance_along_it_angstrom": [0.0, 1.03, 2.19, 3.28, 4.43, 5.7, 6.82], "uncorrected_energy_eV": [0.0, 0.04, 0.12, 0.22, 1.79, -0.41, -0.86], "lengths_angstrom": {"Si194–Si198": [2.37, 2.38, 2.37, 2.37, 2.6, 3.04, 3.11], "Si194–H281": [3.49, 3.04, 2.55, 2.34, 1.68, 1.47, 1.46], "Si198–H282": [5.02, 4.26, 3.47, 2.72, 1.95, 1.46, 1.46], "H281–H282": [0.74, 0.74, 0.74, 0.75, 1.1, 2.0, 2.2]}}, "r²SCAN": {"distance_along_it_angstrom": [0.0, 1.11, 2.45, 3.4, 4.52, 5.73, 6.89], "uncorrected_energy_eV": [0.0, 0.05, 0.15, 0.25, 1.73, -0.38, -0.87], "lengths_angstrom": {"Si194–Si198": [2.38, 2.38, 2.37, 2.38, 2.6, 3.01, 3.13], "Si194–H281": [3.54, 3.03, 2.51, 2.33, 1.69, 1.47, 1.46], "Si198–H282": [5.08, 4.27, 3.3, 2.72, 1.96, 1.47, 1.46], "H281–H282": [0.74, 0.74, 0.74, 0.75, 1.11, 1.95, 2.21]}}}, "hydrogen's_vibrations_in_r²SCAN": {"moving_atoms_with_all_others_held": ["H281", "H282"], "harmonic_modes_per_cm": {"start": [148, 210, 311, 321, 436, 4441], "top": ["1234i", 694, 968, 1129, 1601, 2078], "end": [756, 887, 994, 1010, 2276, 2319], "H₂ in the gas": [4437]}, "zero_point_energy_to_add_eV": {"barrier": {"H": 0.037, "D": 0.027}, "top_over_H₂_in_the_gas": {"H": 0.13, "D": 0.09}, "reverse_barrier": {"H": -0.11, "D": -0.078}, "reaction_energy": {"H": 0.147, "D": 0.104}}}, "rates": {"about": "Estimates as (kT/h) exp(−barrier/kT), with any zero-point term above, and with no entropy or tunnelling. They are for atoms that already lie as at that end, so the supply of a reactant isn't in them. A barrier under 0.15 eV has none, nor has a path with no top between its ends, or an end that is held or that lies over a dip. The isotope ratio is from the harmonic partition functions of the modes above. An error of 0.1 eV is a factor of 18 at 125 °C, and of 6 at 400 °C.", "forward at 125 °C": {"log10_per_second": {"HSE06": -10.2, "HISS": -11.9, "r²SCAN": -9.4, "r²SCAN+rVV10": -9.4, "RPBE": -9.7}, "spread_in_decades": 2.5, "rate_over_that_with_D_for_every_moving_H": 1.8}, "forward at 400 °C": {"log10_per_second": {"HSE06": -0.5, "HISS": -1.5, "r²SCAN": -0.1, "r²SCAN+rVV10": -0.1, "RPBE": -0.2}, "spread_in_decades": 1.4, "rate_over_that_with_D_for_every_moving_H": 1.9}, "reverse at 125 °C": {"log10_per_second": {"HSE06": -19.1, "HISS": -22.9, "r²SCAN": -18.5, "r²SCAN+rVV10": -18.5, "RPBE": -14.5}, "spread_in_decades": 8.4, "rate_over_that_with_D_for_every_moving_H": 2.7}, "reverse at 400 °C": {"log10_per_second": {"HSE06": -5.8, "HISS": -8.0, "r²SCAN": -5.4, "r²SCAN+rVV10": -5.4, "RPBE": -3.1}, "spread_in_decades": 4.9, "rate_over_that_with_D_for_every_moving_H": 1.9}}, "electrons_in_HSE06": {"gap of 4H-SiC, eV": 3.13, "start": {"iao_charges": {"H281": 0.0, "H282": 0.0, "Si194": 1.32, "Si198": 1.42}}, "top": {"iao_charges": {"H281": -0.14, "H282": 0.06, "Si194": 1.44, "Si198": 1.39}, "localised orbitals over the valence edge of 4H-SiC": [{"eV": 0.1, "spin": "both", "filling": 1.0, "largest_shares": {"H281": 0.27, "Si198": 0.17, "H282": 0.15, "O261": 0.08}}]}, "end": {"iao_charges": {"H281": -0.15, "H282": -0.17, "Si194": 1.52, "Si198": 1.53}}}, "ends_in_HSE06": {"start": [{"atom": "H281", "bonds_angstrom": {"H282": 0.742}}, {"atom": "H282", "bonds_angstrom": {"H281": 0.742}}, {"atom": "Si194", "bonds_angstrom": {"O261": 1.625, "O248": 1.639, "O253": 1.679, "Si198": 2.373}, "bond_angles_degrees": [89.7, 101.9, 107.8, 108.8, 109.4, 134.1]}, {"atom": "Si198", "bonds_angstrom": {"O243": 1.608, "O223": 1.628, "O233": 1.662, "Si194": 2.373}, "bond_angles_degrees": [93.4, 105.2, 109.5, 110.8, 111.3, 123.8]}], "end": [{"atom": "H281", "bonds_angstrom": {"Si194": 1.456}}, {"atom": "H282", "bonds_angstrom": {"Si198": 1.461}}, {"atom": "Si194", "bonds_angstrom": {"H281": 1.456, "O248": 1.633, "O261": 1.636, "O253": 1.649}, "bond_angles_degrees": [102.8, 105.5, 105.7, 106.3, 117.0, 120.3]}, {"atom": "Si198", "bonds_angstrom": {"H282": 1.461, "O243": 1.624, "O233": 1.634, "O223": 1.646}, "bond_angles_degrees": [101.7, 103.8, 104.7, 105.8, 121.0, 121.1]}]}, "near_atoms_in_HSE06_angstrom": {"start": {"H282": [0.11, 2.48, 1.95], "H281": [-0.57, 2.2, 1.94], "Si194": [-0.97, 0.56, -1.11], "Si198": [0.13, -1.54, -1.05], "O243": [0.78, -2.17, 0.28], "O248": [-1.93, 1.38, -0.07], "O223": [1.31, -1.06, -2.06], "O253": [0.0, 1.65, -1.95], "O261": [-2.05, -0.05, -2.16], "O238": [0.86, -0.96, 2.6], "Si214": [0.79, -2.42, 1.88], "O225": [2.35, 1.22, 2.08], "O233": [-0.72, -2.69, -1.89], "Si216": [1.73, 0.26, 3.24], "Si191": [-2.58, 2.82, -0.47], "O219": [-0.59, -3.2, 2.28], "Si167": [1.26, -0.89, -3.68], "O231": [-1.47, 3.88, -0.07], "Si168": [0.3, 1.98, -3.57], "Si166": [-1.87, -0.12, -3.77], "O269": [1.09, 4.01, -0.1], "O239": [0.86, 1.13, 4.28], "C151": [-0.5, -1.33, -4.28], "O271": [-2.92, 2.82, -2.05], "Si172": [-0.88, -3.0, -3.53], "C152": [-1.39, 1.59, -4.32], "O276": [2.56, -3.88, -1.99], "O262": [-2.86, 3.25, 2.84], "O244": [-1.43, 2.19, 4.86], "Si206": [0.17, 2.34, 5.08], "O242": [0.66, 3.78, 4.52]}, "top, those over 0.1 Å from the start": {"H282": [0.0, 0.0, 0.0], "H281": [0.1, 1.06, 0.29], "Si194": [-0.92, 0.75, -1.0], "Si198": [0.1, -1.64, -1.04], "O243": [0.84, -2.32, 0.23], "O248": [-2.16, 1.39, -0.13], "O253": [0.02, 1.75, -1.95], "O261": [-1.82, -0.08, -2.1], "O238": [0.87, -0.96, 2.5], "Si191": [-2.67, 2.88, -0.49], "O239": [0.81, 1.15, 4.18]}, "end, those over 0.1 Å from the start": {"H282": [-1.02, -1.39, -0.23], "H281": [0.12, 0.49, -0.08], "Si194": [-0.85, 1.0, -1.03], "Si198": [0.08, -1.97, -0.99], "O243": [1.07, -2.46, 0.19], "O248": [-2.07, 1.61, -0.13], "O223": [1.02, -1.04, -1.97], "O253": [-0.02, 2.05, -1.99], "O261": [-1.63, -0.02, -2.05], "O238": [0.95, -0.96, 2.42], "Si214": [0.92, -2.47, 1.8], "O233": [-0.66, -3.05, -1.98], "Si191": [-2.73, 3.03, -0.53], "O219": [-0.5, -3.17, 2.22], "Si167": [1.19, -0.9, -3.61], "O231": [-1.6, 4.09, -0.21], "Si168": [0.29, 2.07, -3.62], "Si166": [-1.8, -0.12, -3.67], "O239": [0.81, 1.13, 4.14], "O271": [-3.08, 2.93, -2.11], "Si172": [-0.88, -3.08, -3.61], "O262": [-2.79, 3.27, 2.77]}}, "other_routes_in_r²SCAN": ["Its top lies 0.17 eV over the given one's."], "run_times": ["r²SCAN relaxation in our DFT code (280 atoms): 40 s on 16 vCPUs (AMD EPYC).", "r²SCAN single point with a search for lower states in our DFT code, 5 runs (279 to 281 atoms): 90 to 240 s each on 16 vCPUs (AMD EPYC, Intel Xeon).", "sketches of the reaction's routes from a model of springs: 3 s on 2 vCPUs (AMD EPYC).", "searches for saddles and their ends with a learned potential, and not DFT (281 atoms): 40 s on one shared H100.", "r²SCAN single point in our DFT code, 2 runs (281 atoms): 59 to 87 s each on 16 vCPUs (AMD EPYC 9755, Intel Xeon).", "r²SCAN relaxation of a reaction's end in our DFT code, 5 runs (279 to 281 atoms): 66 to 400 s each on 16 vCPUs (AMD EPYC, AMD EPYC 9755, Intel Xeon).", "r²SCAN elastic band in our DFT code, 2 runs (281 atoms): 731 to 893 s each on 16 vCPUs (AMD EPYC).", "HSE06 relaxation in our DFT code (280 atoms): 263 s on 16 vCPUs (AMD EPYC).", "HSE06 single point with a search for lower states in our DFT code (280 atoms): 31 s on one H200.", "HSE06 relaxation of a reaction's end in our DFT code, 3 runs (279 to 281 atoms): 323 to 741 s each on 16 vCPUs (AMD EPYC 9755, Intel Xeon).", "HSE06 elastic band in our DFT code (281 atoms): 116 s on one H100.", "HSE06 single point with a search for lower states in our DFT code, 4 runs (279 to 281 atoms): 510 to 874 s each on 32 vCPUs (AMD EPYC, Intel Xeon).", "HISS single point with a search for lower states in our DFT code, 4 runs (279 to 281 atoms): 504 to 1,237 s each on 32 vCPUs (AMD EPYC, Intel Xeon).", "HISS single point with a search for lower states in our DFT code (280 atoms): 70 s on one H200.", "RPBE single point with a search for lower states in our DFT code, 5 runs (279 to 281 atoms): 58 to 189 s each on 16 vCPUs (AMD EPYC, AMD EPYC 9755, Intel Xeon, Intel Xeon Platinum 8375C).", "r²SCAN+rVV10 single point with a search for lower states in our DFT code, 5 runs (279 to 281 atoms): 97 to 198 s each on 16 vCPUs (AMD EPYC, AMD EPYC 9755, Intel Xeon).", "r²SCAN displacements of hydrogen in our DFT code, 3 runs (281 atoms): 210 to 761 s each on 16 vCPUs (AMD EPYC, Intel Xeon)."]}